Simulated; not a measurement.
{"formula": "ZrRhAs", "space_group": "F-43m", "property": "relaxed structure and formation energy", "method": {"name": "r²SCAN", "program": "dft", "known_error": "On compounds other than oxides and halides in our tests, it missed measured formation enthalpies by 0.06 eV per atom and volumes by 1.6% on average. Its competing phases and elements may have used one too. Put on one zero, their energies agreed within 0.13 meV per atom in nine of ten, but about one magnetic run in fifty ended in another state."}, "notes": ["A learned potential took the relaxation's first steps, and DFT finished it. No distortion of lower symmetry was looked for, except any that an order of spins or orbitals brings, so the crystal may be unstable against one.", "The hull is built from a list of measured and predicted phases of these elements, in the same method. Most of those were relaxed by a learned potential and then loosely by DFT, which in a few left the potential's cell as it was.", "In our tests the cohesive energies of 22 transition metals missed by 0.4 eV per atom on average, and a compound carries its elements' errors in proportion.", "The formation energy is relative to ω-Zr (lower in r²SCAN than its usual form), fcc Rh and black As (not its usual form).", "The gap in r²SCAN is typically 20 to 30% too narrow, by our tests."], "structure": {"cell": {"a": 6.072}, "sites": [["Zr", "4a", 0, 0, 0], ["Rh", "4c", 0.25, 0.25, 0.25], ["As", "4b", 0.5, 0.5, 0.5]], "relaxed_in": "r²SCAN", "before_relaxation": {"source": "a calculated one, made by putting other elements into a structure from the Materials Project or the Crystallography Open Database and relaxing it with the learned potential PET-OMat", "space_group": "F-43m", "cell": {"a": 6.101}, "sites": [["Zr", "4a", 0, 0, 0], ["Rh", "4c", 0.25, 0.25, 0.25], ["As", "4b", 0.5, 0.5, 0.5]]}}, "values": {"formation_energy_eV_per_atom": -1.156, "energy_above_hull_meV_per_atom": 9, "cohesive_energy_eV_per_atom": 5.82, "band_gap_eV": 1.48, "gap_is_direct": false, "least_direct_gap_eV": 1.68, "density_g_per_cm3": 7.98, "volume_Å3_per_atom": 18.66, "magnetic_order": "none", "dimensions_of_bonding": 3, "is_polar": false, "nearest_neighbours_Å": {"Rh–As": 2.63, "Zr–Rh": 2.63}, "neighbours": {"Zr": "4 Rh at 2.63 Å and 6 As at 3.04 Å", "Rh": "4 Zr at 2.63 Å and 4 As at 2.63 Å [RhAs₄ tetrahedron]", "As": "4 Rh at 2.63 Å and 6 Zr at 3.04 Å"}, "lowest_mixture_of_other_formulas": [{"formula": "ZrAs", "space_group": "P6_3/mmc", "share_of_atoms": 0.476, "formation_energy_eV_per_atom": -1.332, "structure_is_from": "the Materials Project"}, {"formula": "Zr2Rh5As", "space_group": "Pbam", "share_of_atoms": 0.381, "formation_energy_eV_per_atom": -0.876, "structure_is_by_analogy": true}, {"formula": "Rh2As", "space_group": "Fm-3m", "share_of_atoms": 0.143, "formation_energy_eV_per_atom": -0.525, "structure_is_from": "the Materials Project"}], "energy_above_that_mixture_meV_per_atom": -113}, "notes_on_the_results": {"notes": ["Through its 6 As, Zr shares faces with 4 Rh, edges with 12 Zr, and corners with 6 Zr (Zr–As–Zr 180°) and 12 Rh. Through its 4 As, Rh shares faces with 4 Zr, and corners with 12 Zr and 12 Rh (Rh–As–Rh 109°).", "The crystal lies 9 meV per atom above another structure of this formula, one built by analogy with a form of ZrRhP, in space group Pnma. That structure has a formation energy of −1.164 eV per atom and 16.5 Å³ per atom, and is listed with 12 atoms in its primitive cell. On its own mesh of k-points, that structure's gap is 0.1 eV in r²SCAN (a full calculation, which looks between those k-points, may find it up to 1 eV narrower, or closed).", "The relaxed crystal is itself among the listed phases, one built by analogy with a form of ZrIrAs.", "No moments survive from a start with parallel spins.", "The band gap is indirect, from Γ to a point near k = (0.5, 0, 0). The least direct gap lies at a point near k = (0.06, 0.06, 0). Here k is in the reciprocal axes of the conventional cell."]}, "run_times": {"relaxation_and_ground_state": ["The learned potential PET-MAD, first guess at the structure, which DFT may not use (3 atoms): 16 s on 4 vCPUs (AMD EPYC).", "r²SCAN single point, 2 runs (3 atoms): 7 s (6×6×6 k-mesh, spin-polarised) and 7 s (9×9×9 k-mesh) on 4 vCPUs (AMD EPYC).", "r²SCAN relaxation (3 atoms, 6×6×6 k-mesh, 4 steps): 6 s on 4 vCPUs (AMD EPYC).", "r²SCAN single point with band energies, 3 runs (3 atoms, 6×6×6 k-mesh): from 5 s (bands at 8 k-points) to 6 s (bands at 9 k-points) on 4 vCPUs (AMD EPYC), summing to 17 s.", "Together these used 3.5 vCPU-minutes."]}}